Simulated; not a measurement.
{"formula": "Li3SrMnN3", "space_group": "R-3", "property": "infrared spectrum", "method": {"name": "r²SCAN, from the harmonic vibrations at Γ and the Born charges, with those charges from Berry phases, and with the electronic permittivity in HSE06", "program": "dft", "known_error": "In our tests of r²SCAN on 200 measured infrared and Raman lines of 41 crystals, half of the frequencies were within 1.6% and nine in ten within 7%, soft ones worst, but no intensity was compared with a measurement; none of those tests was on a magnet."}, "notes": ["In our tests HSE06's electronic permittivity was 5% below the measured one in MnO, and 7 to 25% below PBEsol+U's in four oxides.", "By symmetry, the optical modes are 8Ag + 8Eg, seen in Raman spectra alone; and 7Au + 7Eu, seen in infrared spectra alone.", "Only a few kinds of bond are examined in naming a mode's motion, so it may also stretch others.", "The lines are at their harmonic, transverse frequencies. Stability away from Γ wasn't calculated. Intensities are areas, averaged over directions and for a mole of the formula as it's written. A relative one has the largest as 100, and is null where symmetry forbids the line. Brackets give the direction of the field that is absorbed. Only the main shares of the kinetic energy are given.", "The remaining notes are on the crystal's structure and ground state.", "r²SCAN can choose the wrong magnetic order, or give one to a crystal that really has none."], "caution": "The crystal's structure or ground state is in some doubt; see the notes after the results.", "values": {"infrared_active_lines": 14, "strongest_line_cm-1": 726, "its_intensity_km_per_mol": 2685, "total_intensity_km_per_mol": 6547, "highest_polar_longitudinal_frequency_cm-1": 835, "lines": [{"frequency_cm-1": 113, "symmetry": "Ag", "relative_intensity": null, "raman_active": true, "kinetic_energy": "Sr 97%"}, {"frequency_cm-1": 139, "symmetry": "Eu (⊥ c)", "relative_intensity": 11, "raman_active": false, "kinetic_energy": "Sr 56%, Mn 21%, N 15%"}, {"frequency_cm-1": 153, "symmetry": "Eg", "relative_intensity": null, "raman_active": true, "kinetic_energy": "Sr 88%"}, {"frequency_cm-1": 174, "symmetry": "Au (∥ c)", "relative_intensity": 5, "raman_active": false, "kinetic_energy": "Sr 49%, Mn 42%"}, {"frequency_cm-1": 188, "symmetry": "Eg", "relative_intensity": null, "raman_active": true, "kinetic_energy": "Mn 52%, N 34%", "motion": "shifts MnN₃ groups"}, {"frequency_cm-1": 239, "symmetry": "Ag", "relative_intensity": null, "raman_active": true, "kinetic_energy": "Mn 86%", "motion": "shifts MnN₃ groups"}, {"frequency_cm-1": 277, "symmetry": "Eu (⊥ c)", "relative_intensity": 6, "raman_active": false, "kinetic_energy": "Li 68%, N 30%"}, {"frequency_cm-1": 294, "symmetry": "Eg", "relative_intensity": null, "raman_active": true, "kinetic_energy": "Li 65%, N 32%"}, {"frequency_cm-1": 296, "symmetry": "Ag", "relative_intensity": null, "raman_active": true, "kinetic_energy": "N 84%", "motion": "turns MnN₃ groups"}, {"frequency_cm-1": 300, "symmetry": "Au (∥ c)", "relative_intensity": 4, "raman_active": false, "kinetic_energy": "N 72%, Mn 16%"}, {"frequency_cm-1": 309, "symmetry": "Eu (⊥ c)", "relative_intensity": 0, "raman_active": false, "kinetic_energy": "N 65%, Li 27%", "motion": "turns MnN₃ groups"}, {"frequency_cm-1": 319, "symmetry": "Eg", "relative_intensity": null, "raman_active": true, "kinetic_energy": "N 64%, Li 30%", "motion": "turns MnN₃ groups"}, {"frequency_cm-1": 326, "symmetry": "Au (∥ c)", "relative_intensity": 0, "raman_active": false, "kinetic_energy": "Li 89%"}, {"frequency_cm-1": 357, "symmetry": "Au (∥ c)", "relative_intensity": 1, "raman_active": false, "kinetic_energy": "N 72%"}, {"frequency_cm-1": 377, "symmetry": "Ag", "relative_intensity": null, "raman_active": true, "kinetic_energy": "Li 82%"}, {"frequency_cm-1": 397, "symmetry": "Eu (⊥ c)", "relative_intensity": 26, "raman_active": false, "kinetic_energy": "Li 78%, N 15%"}, {"frequency_cm-1": 418, "symmetry": "Eg", "relative_intensity": null, "raman_active": true, "kinetic_energy": "Li 69%, N 30%"}, {"frequency_cm-1": 422, "symmetry": "Ag", "relative_intensity": null, "raman_active": true, "kinetic_energy": "N 63%, Li 31%", "motion": "bends MnN₃ groups"}, {"frequency_cm-1": 439, "symmetry": "Eu (⊥ c)", "relative_intensity": 13, "raman_active": false, "kinetic_energy": "N 73%, Li 15%", "motion": "bends MnN₃ groups"}, {"frequency_cm-1": 457, "symmetry": "Eg", "relative_intensity": null, "raman_active": true, "kinetic_energy": "N 58%, Li 34%", "motion": "bends MnN₃ groups"}, {"frequency_cm-1": 471, "symmetry": "Au (∥ c)", "relative_intensity": 31, "raman_active": false, "kinetic_energy": "Li 81%, N 17%"}, {"frequency_cm-1": 487, "symmetry": "Ag", "relative_intensity": null, "raman_active": true, "kinetic_energy": "Li 72%, N 26%"}, {"frequency_cm-1": 526, "symmetry": "Eu (⊥ c)", "relative_intensity": 39, "raman_active": false, "kinetic_energy": "Li 89%"}, {"frequency_cm-1": 534, "symmetry": "Au (∥ c)", "relative_intensity": 1, "raman_active": false, "kinetic_energy": "Li 95%"}, {"frequency_cm-1": 537, "symmetry": "Eg", "relative_intensity": null, "raman_active": true, "kinetic_energy": "Li 91%"}, {"frequency_cm-1": 539, "symmetry": "Ag", "relative_intensity": null, "raman_active": true, "kinetic_energy": "Li 93%"}, {"frequency_cm-1": 710, "symmetry": "Eg", "relative_intensity": null, "raman_active": true, "kinetic_energy": "N 69%, Mn 27%", "motion": "stretches Mn–N antisymmetrically"}, {"frequency_cm-1": 726, "symmetry": "Eu (⊥ c)", "relative_intensity": 100, "raman_active": false, "kinetic_energy": "N 70%, Mn 24%", "motion": "stretches Mn–N antisymmetrically"}, {"frequency_cm-1": 773, "symmetry": "Au (∥ c)", "relative_intensity": 8, "raman_active": false, "kinetic_energy": "N 96%", "motion": "stretches Mn–N symmetrically"}, {"frequency_cm-1": 797, "symmetry": "Ag", "relative_intensity": null, "raman_active": true, "kinetic_energy": "N 96%", "motion": "stretches Mn–N symmetrically"}]}, "structure": {"cell": {"a": 5.822, "c": 18.981}, "sites": [["Li", "18f", 0.0256, 0.3933, 0.3691], ["Sr", "6c", 0, 0, 0.1625], ["Mn", "6c", 0, 0, 0.4335], ["N", "18f", 0.0052, 0.2945, 0.5903]], "relaxed_in": "r²SCAN", "starting_structure": "a measured one from the Crystallography Open Database"}, "ground_state": {"method": "r²SCAN", "program": "dft", "energy_above_hull_meV_per_atom": 0, "magnetic_order": "antiferromagnetic"}, "notes_on_the_results": {"notes": ["The Born charges, as means over directions and each element's atoms, are 1.04 for Li, 2.47 for Sr, 1.79 for Mn and −2.45 for N. A line's dipole needn't follow from the mean Born charges, since their principal values run from 0.46 to 1.45 for Li, from 1.72 to 2.84 for Sr, from 0.08 to 2.64 for Mn and from −3.98 to −1.67 for N.", "The remaining notes are on the crystal's structure and ground state.", "Without a U, the gap in r²SCAN of a compound with moments on an open d shell can be several times too narrow."]}, "run_times": {"this_property": ["r²SCAN finite-difference Γ-point phonons with their ground state (16 atoms, 162 k-points, spin-polarised): 4.9 min on 16 vCPUs (AMD EPYC).", "r²SCAN single point with Berry-phase polarisation, 17 runs (16 atoms, 7×7×7 k-mesh, spin-polarised): 16 to 44 s each on 16 vCPUs (AMD EPYC), summing to 9.7 min.", "HSE06 single point (16 atoms, 50 k-points, spin-polarised): 36 s on 16 vCPUs (AMD EPYC).", "HSE06 DFPT permittivity and Born charges with their ground state (16 atoms, 50 k-points, further k-points of its own for the field's response, spin-polarised): 3.3 min on 32 vCPUs (AMD EPYC).", "Together these used 5.8 vCPU-hours."]}}